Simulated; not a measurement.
{"formula": "Ca5LaMg6", "space_group": "Immm", "property": "relaxed structure and formation energy", "method": {"name": "r²SCAN", "program": "dft", "known_error": "On alloys and other crystals with few anions or none in our tests, it missed measured formation enthalpies by 0.05 eV per atom and volumes by 1.5% on average. Its competing phases and elements may have used one too. Put on one zero, their energies agreed within 0.13 meV per atom in nine of ten, but about one magnetic run in fifty ended in another state."}, "notes": ["A learned potential took the relaxation's first steps, and DFT finished it. No distortion of lower symmetry was looked for, except any that an order of spins or orbitals brings, so the crystal may be unstable against one.", "The hull is built from a list of measured and predicted phases of these elements, in the same method. Most of those were relaxed by a learned potential and then loosely by DFT, which in a few left the potential's cell as it was.", "The states at the Fermi level are averaged over about 0.1 eV.", "A label such as Ca1 counts that element's sites, in the structure's order.", "The formation energy is relative to fcc Ca, double hcp La and hcp Mg.", "Our list of phases has no other structure of this formula, so none was compared."], "structure": {"cell": {"a": 5.633, "b": 7.909, "c": 16.946}, "sites": [["Ca", "2a", 0, 0, 0], ["Ca", "4i", 0, 0, 0.3345], ["Ca", "4j", 0.5, 0, 0.1657], ["La", "2d", 0.5, 0, 0.5], ["Mg", "4h", 0, 0.2491, 0.5], ["Mg", "8l", 0, 0.2521, 0.1674]], "relaxed_in": "r²SCAN", "before_relaxation": {"source": "a calculated one from the Alexandria database", "space_group": "Immm", "cell": {"a": 5.648, "b": 7.823, "c": 16.941}, "sites": [["Ca", "2a", 0, 0, 0], ["Ca", "4i", 0, 0, 0.334], ["Ca", "4j", 0.5, 0, 0.1657], ["La", "2d", 0.5, 0, 0.5], ["Mg", "4h", 0, 0.2477, 0.5], ["Mg", "8l", 0, 0.2528, 0.1672]]}}, "values": {"formation_energy_eV_per_atom": -0.087, "energy_above_hull_meV_per_atom": 18, "cohesive_energy_eV_per_atom": 2.14, "band_gap_eV": 0.0, "states_at_fermi_level_per_eV_per_atom": 0.84, "unenhanced_sommerfeld_coefficient_mJ_per_K2_per_mol_of_atoms": 1.98, "density_g_per_cm3": 2.13, "volume_Å3_per_atom": 31.46, "magnetic_order": "none", "dimensions_of_bonding": 3, "is_polar": false, "nearest_neighbours_Å": {"Ca–Mg": 3.43, "La–Mg": 3.44}, "neighbours": {"Ca1": "8 Mg (4 at 3.45 and 4 at 3.47 Å), 2 La at 3.95 Å and 4 Ca at 3.98 Å", "Ca2": "8 Mg (6 at 3.43 and 2 at 3.46 Å), 4 Ca (2 at 3.95 and 2 at 4.02 Å) and 2 La at 3.97 Å", "Ca3": "8 Mg (4 at 3.44 and 4 at 3.45 Å) and 6 Ca (2 at 3.95, 2 at 3.98 and 2 at 4.02 Å)", "La": "8 Mg (4 at 3.44 and 4 at 3.45 Å) and 6 Ca (2 at 3.95 and 4 at 3.97 Å)", "Mg1": "6 Ca (2 at 3.43, 2 at 3.44 and 2 at 3.45 Å) and 2 La at 3.44 Å", "Mg2": "7 Ca at 3.43 to 3.47 Å and 1 La at 3.45 Å"}, "shortest_distances_of_other_pairs_Å": {"Mg–Mg": 3.92}, "lowest_mixture_of_other_formulas": [{"formula": "CaMg2", "space_group": "P6_3/mmc", "share_of_atoms": 0.5, "formation_energy_eV_per_atom": -0.131, "structure_is_from": "the Materials Project"}, {"formula": "CaLaMg2", "space_group": "Fm-3m", "share_of_atoms": 0.333, "formation_energy_eV_per_atom": -0.12, "structure_is_from": "the Materials Project"}, {"formula": "Ca", "share_of_atoms": 0.167}], "energy_above_that_mixture_meV_per_atom": 18}, "notes_on_the_results": {"notes": ["The relaxed crystal is itself among the listed phases, one from Alexandria.", "No moments survive from a start with parallel spins."]}, "run_times": {"relaxation_and_ground_state": ["The learned potential PET-MAD, first guess at the structure, which DFT may not use (12 atoms): 13 s on 4 vCPUs (AMD EPYC).", "r²SCAN single point, 2 runs (12 atoms): 14 s (120 k-points, light settings) and 17 s (24 k-points, spin-polarised) on 4 vCPUs (AMD EPYC).", "r²SCAN single point, 2 runs (12 atoms): 11 s (120 k-points, spin-polarised, light settings) and 13 s (243 k-points) on 16 vCPUs (AMD EPYC).", "r²SCAN relaxation (12 atoms, 120 k-points, 4 steps): 12 s on 16 vCPUs (AMD EPYC).", "r²SCAN single point with band energies (12 atoms, 135 k-points, bands at 116 k-points): 18 s on 16 vCPUs (AMD EPYC).", "Together these used 17 vCPU-minutes."]}}